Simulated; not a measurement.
{"material": "amorphous SiO₂/largely crystalline HfO₂ with an oxide layer of 75% Sc and 25% Bi", "family": "dipole layers between amorphous silica and largely crystalline hafnia", "design": {"dopant": "Bi", "codopant": "Sc", "share": 75}, "added_cations_1e14_per_cm2": {"Bi": 1.81, "Sc": 5.44}, "method": "Learned potentials made this structure. NEP89 quenched the two films, and PET-MAD relaxed them, and then, with every mass set to 25 u, melted the middle of the stack at 5000 K, held it at 3200 K for 4.5 ps, cooled it to 1400 K in 9 ps and then to 100 K, and relaxed it. r²SCAN at 500 eV (PAW, Γ point, dipole correction) then relaxed it for up to 12 steps, towards 0.12 eV/Å. Atoms tagged 0 stayed where the potentials put them, and those tagged 2 moved as one body. The undoped stacks' and crystalline oxides' values were calculated beforehand in the DFT code, with the same PAW files. A threshold shift is the vacuum step of a blank, which is the same stack with a layer of HfO₂, less this stack's.", "check_against_measurements": "This method missed its check: for six elements, differences between mean shifts were 0.32 V off, where 0.25 was allowed and predicting no change gives 0.44. That supports a large change's direction, and not its size. The other quantities are unchecked. No measured shift was compared for Bi. Measured with Sc alone, in other stacks: −0.05 V for a whole film of its oxide, with fixed charge taken out (Adachi et al., ECS Transactions 11(4), 157, 2007).", "limits": "There is no silicon channel, gate metal or fixed charge, and the layer was put at the interface by hand. The potentials have no explicit long-range electrostatics. PET-MAD's energies favour large dipoles more than r²SCAN's do, so it probably exaggerates differences between layers. The slab's free faces can set its gap. The melt's height is fixed by an assumed volume for each oxide, which the added thickness mostly repeats.", "note": "This is one small glass. Its step scatters from glass to glass by 0.6 to 1.2 V, depending on the layer, so only the mean of many is a prediction. A state's shares are as the DFT code divides it among the atoms, and another division would give other shares.", "zero_of_the_shifts": "The blank only adds HfO₂ to HfO₂, which should shift nothing, yet its vacuum step lies 0.26 ± 0.05 V from that of the stack with no layer, for an unknown cause. So the zero of these shifts is unsure by about that much, and those from the blank were mostly more negative than the measured ones.", "threshold_shift_of_all_cells_V": {"mean": -0.292, "standard_error": 0.066, "cells": 126, "mean_from_the_stack_with_no_layer": -0.022}, "r2SCAN": {"vacuum_step_hafnia_less_silica_eV": -0.836, "slab_gap_eV": 2.834, "highest_filled_state_shares": {"O": 0.95, "Si": 0.0, "Hf": 0.05, "Sc": 0.0, "Bi": 0.0}, "lowest_empty_state_shares": {"O": 0.41, "Si": 0.03, "Hf": 0.0, "Sc": 0.02, "Bi": 0.54}, "threshold_shift_V": -0.626, "largest_force_left_eV_per_angstrom": 0.106, "dopants": {"Bi": {"effective_coordination_number": 2.83, "oxygen_bond_angstrom": 2.122, "share_of_its_oxygens_on_Si": 0.67, "share_of_its_oxygens_on_Hf": 0.0}, "Sc": {"effective_coordination_number": 5.13, "oxygen_bond_angstrom": 2.097, "share_of_its_oxygens_on_Si": 0.36, "share_of_its_oxygens_on_Hf": 0.71}}, "Si_O_Si_bridges": 40, "oxygens_on_one_Si": 16, "O_O_bonds": 0}, "structure_from_the_learned_potentials": {"cell_angstrom": [10.5, 10.5, 29.0], "elements": "O Si O O O O O O O O O O O Si Si Si O O Si Si O O O O Si Si O Si Si O Si O Si O O O O Si O Si Si O O O Si O O O O O Si O O O O O O O Si O Si O Si O O Si Si Si Si O O O Hf O O Hf Hf O O O O O O O O O O O O Hf O O O Hf O Hf O O O O O O Hf O Hf O O Hf Hf Hf O O Hf O O O Hf Hf O O O O Hf O Hf Hf O Hf O Hf O Hf O O Hf Hf O O O Hf O O O Hf O O Sc O Sc Sc Sc Bi O Sc O O O O O O Bi O Sc O", "tags": "01100111000100001100110111110001100100111000001010010110000111100011001111121122222111212221111211212221112211212222112211212122112221122211121211111111111111111111", "positions_angstrom": [[9.02, 7.674, 6.078], [9.851, 6.458, 10.932], [7.008, 6.102, 19.569], [6.569, 7.898, 8.688], [5.704, 0.952, 7.73], [3.515, 6.562, 16.297], [6.739, 5.473, 13.464], [2.706, 1.688, 9.755], [7.184, 9.766, 6.14], [5.627, 4.313, 5.512], [6.888, 3.154, 7.397], [1.642, 6.347, 17.981], [9.786, 10.264, 6.038], [10.114, 6.482, 6.416], [3.222, 9.884, 6.358], [6.782, 3.162, 5.768], [9.757, 4.953, 10.234], [10.196, 5.341, 15.129], [4.653, 4.762, 6.778], [9.652, 3.538, 6.052], [5.744, 6.18, 10.42], [0.772, 7.095, 10.514], [3.261, 10.345, 7.91], [5.885, 2.466, 9.77], [6.91, 3.835, 13.492], [2.278, 6.879, 9.996], [1.519, 9.876, 10.038], [9.901, 6.684, 14.218], [9.175, 4.836, 8.674], [6.327, 1.685, 5.278], [5.993, 0.391, 6.206], [7.434, 9.791, 10.347], [2.247, 9.462, 11.397], [0.166, 2.249, 5.911], [3.303, 5.57, 6.353], [1.741, 2.573, 12.147], [5.41, 5.811, 7.744], [2.508, 6.942, 6.77], [8.989, 1.299, 18.191], [5.778, 2.311, 11.363], [7.898, 8.59, 9.394], [2.224, 7.022, 8.363], [3.272, 8.268, 6.278], [9.987, 6.098, 8.008], [8.67, 9.215, 6.568], [1.891, 0.118, 5.737], [8.712, 7.527, 10.41], [4.352, 3.371, 7.614], [5.97, 0.866, 12.09], [10.084, 5.055, 5.606], [0.534, 0.724, 6.44], [3.044, 5.694, 10.756], [1.067, 7.062, 6.059], [5.517, 8.678, 12.54], [6.808, 3.386, 11.945], [8.748, 9.251, 8.19], [8.274, 3.358, 5.197], [9.363, 3.619, 7.636], [5.638, 2.512, 8.203], [5.674, 3.203, 14.332], [7.085, 6.353, 14.803], [4.169, 2.263, 16.297], [5.66, 2.11, 15.576], [4.597, 10.316, 5.638], [0.81, 0.624, 8.07], [6.348, 6.304, 8.943], [2.918, 1.822, 11.366], [4.164, 7.124, 14.923], [2.168, 0.381, 8.96], [7.698, 5.417, 8.938], [9.923, 6.305, 12.577], [3.115, 8.148, 10.846], [3.498, 7.637, 18.176], [3.82, 6.248, 13.578], [5.44, 8.47, 18.073], [1.97, 0.743, 23.371], [3.832, 2.3, 18.395], [2.194, 3.85, 18.002], [3.719, 7.142, 23.802], [3.719, 9.949, 23.743], [7.218, 9.951, 23.751], [7.221, 1.892, 23.801], [3.72, 4.699, 23.748], [8.946, 8.984, 18.188], [7.248, 3.596, 20.166], [3.809, 6.094, 19.435], [8.96, 4.746, 21.795], [0.309, 8.882, 20.162], [8.968, 7.467, 21.987], [8.969, 0.745, 23.373], [5.468, 9.994, 21.789], [7.137, 8.753, 20.124], [0.243, 3.134, 16.411], [5.458, 10.12, 19.638], [3.573, 8.65, 14.711], [1.97, 5.994, 23.375], [0.196, 6.13, 20.027], [3.684, 8.783, 20.044], [8.958, 9.994, 21.789], [0.68, 0.326, 15.564], [7.217, 4.702, 23.756], [5.468, 4.746, 21.794], [5.471, 0.744, 23.375], [7.068, 2.492, 16.399], [7.19, 2.235, 18.536], [5.509, 1.018, 18.149], [3.719, 1.89, 23.801], [0.22, 3.33, 22.275], [1.966, 10.226, 19.627], [1.914, 5.045, 19.653], [1.967, 4.741, 21.793], [7.175, 0.779, 19.954], [3.721, 8.579, 22.272], [1.97, 2.215, 21.983], [5.47, 7.467, 21.99], [1.967, 9.99, 21.788], [5.429, 4.858, 19.76], [8.944, 5.083, 19.644], [0.217, 9.949, 23.741], [0.22, 7.142, 23.801], [0.242, 3.627, 19.98], [0.364, 0.911, 19.845], [0.22, 8.579, 22.271], [8.828, 3.778, 18.09], [7.22, 3.335, 22.278], [0.189, 2.327, 18.386], [7.221, 7.143, 23.803], [3.72, 3.33, 22.275], [2.296, 3.847, 14.833], [8.81, 3.851, 15.974], [0.221, 1.89, 23.8], [8.968, 5.996, 23.378], [5.472, 2.217, 21.989], [2.01, 1.319, 17.86], [7.401, 7.764, 18.434], [5.471, 5.995, 23.379], [8.97, 2.218, 21.987], [0.218, 4.7, 23.746], [3.702, 0.826, 19.836], [1.583, 9.45, 14.618], [2.884, 0.593, 14.356], [1.97, 7.464, 21.985], [3.662, 3.594, 20.149], [7.219, 8.584, 22.275], [5.794, 7.267, 15.135], [4.232, 2.694, 11.723], [9.044, 10.339, 19.703], [5.779, 0.625, 14.92], [1.596, 4.955, 16.381], [0.128, 7.677, 18.587], [2.03, 1.819, 15.706], [7.32, 9.752, 12.374], [0.526, 7.704, 14.724], [4.54, 10.31, 13.687], [1.294, 9.268, 12.637], [5.481, 3.61, 18.272], [8.327, 3.392, 14.099], [1.965, 8.926, 18.024], [7.495, 5.403, 16.026], [9.014, 6.483, 18.159], [1.987, 4.557, 12.907], [8.387, 7.29, 14.449], [4.637, 6.896, 11.783], [3.27, 0.221, 11.768]]}, "structure_after_r2SCAN": {"cell_angstrom": [10.5, 10.5, 29.0], "elements": "O Si O O O O O O O O O O O Si Si Si O O Si Si O O O O Si Si O Si Si O Si O Si O O O O Si O Si Si O O O Si O O O O O Si O O O O O O O Si O Si O Si O O Si Si Si Si O O O Hf O O Hf Hf O O O O O O O O O O O O Hf O O O Hf O Hf O O O O O O Hf O Hf O O Hf Hf Hf O O Hf O O O Hf Hf O O O O Hf O Hf Hf O Hf O Hf O Hf O O Hf Hf O O O Hf O O O Hf O O Sc O Sc Sc Sc Bi O Sc O O O O O O Bi O Sc O", "tags": "01100111000100001100110111110001100100111000001010010110000111100011001111121122222111212221111211212221112211212222112211212122112221122211121211111111111111111111", "positions_angstrom": [[9.02, 7.674, 6.078], [9.811, 6.442, 10.922], [6.721, 5.95, 19.428], [6.569, 7.898, 8.688], [5.704, 0.952, 7.73], [3.228, 6.449, 16.184], [6.406, 5.512, 13.372], [2.686, 1.681, 9.751], [7.184, 9.766, 6.14], [5.627, 4.313, 5.512], [6.888, 3.154, 7.397], [1.366, 6.244, 17.884], [9.786, 10.264, 6.038], [10.114, 6.482, 6.416], [3.222, 9.884, 6.358], [6.782, 3.162, 5.768], [9.748, 4.93, 10.232], [9.93, 5.41, 15.153], [4.653, 4.762, 6.778], [9.652, 3.538, 6.052], [5.738, 6.182, 10.411], [0.766, 7.027, 10.543], [3.261, 10.345, 7.91], [5.802, 2.445, 9.766], [6.681, 3.882, 13.419], [2.268, 6.846, 9.991], [1.512, 9.839, 9.994], [9.653, 6.701, 14.181], [9.175, 4.836, 8.674], [6.327, 1.685, 5.278], [5.993, 0.391, 6.206], [7.427, 9.776, 10.376], [2.188, 9.414, 11.372], [0.166, 2.249, 5.911], [3.303, 5.57, 6.353], [1.616, 2.52, 12.097], [5.41, 5.811, 7.744], [2.508, 6.942, 6.77], [8.694, 1.148, 18.045], [5.668, 2.293, 11.349], [7.888, 8.598, 9.397], [2.224, 7.022, 8.363], [3.272, 8.268, 6.278], [9.987, 6.098, 8.008], [8.67, 9.215, 6.568], [1.891, 0.118, 5.737], [8.711, 7.522, 10.379], [4.352, 3.371, 7.614], [5.871, 0.85, 12.046], [10.084, 5.055, 5.606], [0.534, 0.724, 6.44], [3.046, 5.65, 10.713], [1.067, 7.062, 6.059], [5.406, 8.651, 12.536], [6.676, 3.407, 11.886], [8.748, 9.251, 8.19], [8.274, 3.358, 5.197], [9.363, 3.619, 7.636], [5.638, 2.512, 8.203], [5.453, 3.203, 14.227], [6.796, 6.383, 14.71], [3.929, 2.25, 16.163], [5.423, 2.108, 15.468], [4.597, 10.316, 5.638], [0.81, 0.624, 8.07], [6.348, 6.304, 8.943], [2.833, 1.791, 11.369], [3.886, 7.074, 14.85], [2.168, 0.381, 8.96], [7.698, 5.417, 8.938], [9.795, 6.284, 12.564], [3.076, 8.106, 10.864], [3.21, 7.518, 18.081], [3.576, 6.208, 13.497], [5.144, 8.33, 17.933], [1.677, 0.574, 23.228], [3.548, 2.177, 18.255], [1.957, 3.755, 17.852], [3.426, 6.972, 23.659], [3.426, 9.779, 23.6], [6.925, 9.781, 23.608], [6.928, 1.723, 23.658], [3.427, 4.53, 23.605], [8.639, 8.825, 18.032], [6.953, 3.443, 20.036], [3.524, 5.947, 19.308], [8.667, 4.576, 21.652], [0.015, 8.742, 20.011], [8.675, 7.298, 21.844], [8.676, 0.576, 23.23], [5.175, 9.824, 21.646], [6.852, 8.591, 19.97], [-0.04, 3.125, 16.301], [5.175, 9.979, 19.487], [3.299, 8.589, 14.65], [1.677, 5.824, 23.232], [-0.088, 5.984, 19.907], [3.379, 8.629, 19.902], [8.666, 9.825, 21.646], [0.37, 0.408, 15.328], [6.924, 4.532, 23.613], [5.176, 4.576, 21.651], [5.178, 0.575, 23.232], [6.819, 2.491, 16.292], [6.904, 2.1, 18.41], [5.225, 0.887, 17.998], [3.426, 1.72, 23.658], [-0.073, 3.161, 22.132], [1.672, 10.088, 19.49], [1.633, 4.898, 19.534], [1.674, 4.572, 21.65], [6.88, 0.626, 19.812], [3.428, 8.41, 22.129], [1.677, 2.046, 21.84], [5.177, 7.297, 21.846], [1.674, 9.821, 21.645], [5.143, 4.722, 19.634], [8.659, 4.947, 19.543], [-0.076, 9.78, 23.598], [-0.073, 6.972, 23.658], [-0.03, 3.476, 19.833], [0.079, 0.772, 19.68], [-0.073, 8.409, 22.128], [8.541, 3.632, 18.004], [6.927, 3.166, 22.135], [-0.117, 2.188, 18.236], [6.928, 6.974, 23.66], [3.427, 3.161, 22.132], [2.022, 3.846, 14.696], [8.549, 3.912, 15.94], [-0.072, 1.721, 23.657], [8.675, 5.826, 23.235], [5.179, 2.048, 21.846], [1.726, 1.23, 17.676], [7.102, 7.599, 18.278], [5.178, 5.825, 23.236], [8.677, 2.049, 21.844], [-0.075, 4.53, 23.603], [3.412, 0.674, 19.675], [1.335, 9.468, 14.553], [2.696, 0.546, 14.33], [1.676, 7.295, 21.842], [3.375, 3.437, 20.008], [6.926, 8.415, 22.132], [5.508, 7.285, 15.061], [4.128, 2.68, 11.728], [8.749, 10.178, 19.556], [5.589, 0.615, 14.839], [1.339, 4.913, 16.299], [-0.174, 7.531, 18.446], [1.756, 1.836, 15.556], [7.199, 9.753, 12.405], [0.217, 7.782, 14.676], [4.348, 10.222, 13.688], [1.178, 9.223, 12.568], [5.2, 3.484, 18.148], [8.11, 3.535, 14.048], [1.69, 8.824, 17.858], [7.185, 5.456, 15.954], [8.738, 6.319, 18.035], [1.861, 4.547, 12.764], [8.112, 7.281, 14.313], [4.62, 6.835, 11.792], [3.179, 0.19, 11.769]]}, "run_times": ["melt and quench of 2 cells with the learned potential PET-MAD, 64 runs (164 atoms): 3,296 to 5,388 s each on 4 vCPUs (AMD EPYC).", "r²SCAN relaxation, 126 runs (164 atoms): 92 to 1,962 s each on 16 vCPUs (AMD EPYC, Intel Xeon).", "HSE06 single point, 4 runs (164 atoms): 405 to 858 s each on 16 vCPUs (AMD EPYC, Intel Xeon)."]}